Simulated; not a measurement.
{"formula": "V12PdGa3", "space_group": "Pmmm", "property": "electric field gradients and quadrupole couplings", "method": {"name": "r²SCAN", "program": "our DFT code", "known_error": "In our tests on 74 crystals, none a known magnet or with a U, 83 quadrupole couplings lay typically 10% from the measured ones, but small ones can be far off, and in four salts with nearly degenerate d orbitals Fe's Mössbauer splittings were mostly 1.6 to 3 times too large."}, "notes": ["The gradients are for atoms at rest. Vzz is the tensor's principal value of largest size. A coupling is the size of eQVzz/h, for the isotope's tabulated quadrupole moment Q (Stone, IAEA, INDC(NDS)-0833, 2021). A site's number counts its element's sites in the structure's order.", "The gradient at Pd is what is left of large parts that cancel. In our repeats of gradients over 0.3 × 10²¹ V/m² that passed our other checks, our DFT code's and VASP's sizes differed by over a quarter at 3 of 36 sites of Pd and 12 of 55 of Pt.", "The gradients are those of the magnetic state, whose order, uneven filling of the orbitals or slight distortion can give a site a gradient or an asymmetry that the structure's symmetry forbids. Where it makes a site's atoms differ, the largest is given. An NQR line leaves out the hyperfine field of that order, which would split it.", "The remaining notes are on the crystal's structure and ground state.", "r²SCAN can give a metal moments that are too large, or that the real one lacks, and can choose the wrong order."], "caution": "Some of these results are doubtful; see the notes after them.", "values": {"sites": {"V1": {"Vzz_1e21_V_per_m2": -1.46, "asymmetry": 0.68, "isotope": "51V", "quadrupole_coupling_size_MHz": 1.84, "highest_NQR_line_MHz": 0.375}, "V2": {"Vzz_1e21_V_per_m2": 2.34, "asymmetry": 0.09, "isotope": "51V", "quadrupole_coupling_size_MHz": 2.95, "highest_NQR_line_MHz": 0.631}, "V3": {"Vzz_1e21_V_per_m2": 1.88, "asymmetry": 0.95, "isotope": "51V", "quadrupole_coupling_size_MHz": 2.37, "highest_NQR_line_MHz": 0.458}, "V4": {"Vzz_1e21_V_per_m2": -1.21, "asymmetry": 0.65, "isotope": "51V", "quadrupole_coupling_size_MHz": 1.52, "highest_NQR_line_MHz": 0.31}, "V5": {"Vzz_1e21_V_per_m2": 2.33, "asymmetry": 0.44, "isotope": "51V", "quadrupole_coupling_size_MHz": 2.93, "highest_NQR_line_MHz": 0.616}, "Pd": {"Vzz_1e21_V_per_m2": -1.45, "asymmetry": 0.54, "isotope": "105Pd", "quadrupole_coupling_size_MHz": 23.1, "highest_NQR_line_MHz": 6.61}, "Ga1": {"Vzz_1e21_V_per_m2": 0.64, "asymmetry": 0.08, "Vzz_axis": "along b", "isotope": "69Ga", "quadrupole_coupling_size_MHz": 2.64, "highest_NQR_line_MHz": 1.32}, "Ga2": {"Vzz_1e21_V_per_m2": -0.19, "asymmetry": 0.07, "Vzz_axis": "at 38° to its shortest bond (to V)", "isotope": "69Ga", "quadrupole_coupling_size_MHz": 0.776, "highest_NQR_line_MHz": 0.388}}}, "structure": {"cell": {"a": 4.779, "b": 4.779, "c": 9.581}, "sites": [["V", "2m", 0, 0.2501, 0], ["V", "2n", 0, 0.2499, 0.5], ["V", "2s", 0.5, 0, 0.1206], ["V", "2s", 0.5, 0, 0.371], ["V", "4x", 0.2492, 0.5, 0.251], ["Pd", "1f", 0.5, 0.5, 0], ["Ga", "1h", 0.5, 0.5, 0.5], ["Ga", "2q", 0, 0, 0.2499]], "relaxed_in": "r²SCAN", "starting_structure": "a calculated one from the Alexandria database"}, "ground_state": {"method": "r²SCAN", "program": "our DFT code", "energy_above_hull_meV_per_atom": 22, "magnetic_order": "antiferromagnetic"}, "notes_on_the_results": {"notes": ["At Ga1, a coarser mesh of k-points changes the gradient by 5%.", "At Ga2, a coarser mesh of k-points changes the gradient by 16%.", "By Löwdin's projections, Ga1's p orbital along the axis of Vzz holds 0.98 electrons, and the two across it 0.98 each on average; Ga2's p orbital along the axis of Vzz holds 0.98 electrons, and the two across it 0.98 each on average. These counts move charge from anions to cations, so they compare only between sites with like neighbours, and to about 0.03 electron. In our tests an imbalance of under 0.2 electron followed the gradient poorly.", "At V1, V2, V3, V4, V5 and Pd, a coarser mesh of k-points may change the gradient by up to a quarter, or by 0.04 × 10²¹ V/m² where it is small.", "Where the asymmetry is near 1, Vzz's sign and axis say little."]}, "run_times": {"this_property": ["Our DFT code, r²SCAN single point with electric field gradients, 2 runs (32 atoms, spin-polarised): 5.6 min (224 k-points) and 12 min (108 k-points) on 16 vCPUs (AMD EPYC).", "Our DFT code, r²SCAN single point (32 atoms, 224 k-points, spin-polarised): 8.2 min on 16 vCPUs (AMD EPYC).", "Together these used 6.9 vCPU-hours."]}}